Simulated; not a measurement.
{"material": "amorphous Hf₅₇Al₃₁Si₆Ti₆ oxide", "nominal_atomic_percent": {"Al": 10.9, "Hf": 20.04, "O": 64.85, "Si": 2.11, "Ti": 2.11}, "how_its_cells_were_made": "The learned potential PET-MAD-S 1.6 cooled 6 melts of about 100 atoms (starting temperature 4100 to 4400 K) at 91 to 98 K/ps, with its pressure corrected to DFT's, to 45% of their starting temperature, and then to 300 K in a few ps. VASP, in r²SCAN+rVV10 without spin, then relaxed each glass's atoms and volume at 0 K. Springs kept the hot anions from pairing. So fast a quench leaves more disorder than a real glass has, and the composition may really crystallise or unmix.", "cell": "Number 2 of 6. One cell's values scatter about the glass's.", "atoms_in_the_cell": {"Al": 12, "Hf": 20, "O": 66, "Si": 2, "Ti": 2}, "structure": {"method": "A learned potential's quench, last relaxed in r²SCAN+rVV10 by our DFT code.", "cubic_cell_side_angstrom": 10.538, "positions_angstrom": {"Al": [[4.09, 1.65, 1.66], [8.66, 4.44, 3.02], [5.2, 8.7, 6.6], [3.06, 1.87, 7.0], [5.04, 4.11, 0.4], [1.03, 5.45, 3.52], [2.65, 5.25, 9.16], [1.82, 4.54, 6.34], [5.08, 6.95, 9.23], [6.99, 3.66, 8.24], [2.46, 2.34, 10.12], [2.44, 9.72, 6.01]], "Hf": [[0.03, 7.13, 5.92], [3.58, 9.97, 9.27], [1.59, 1.91, 4.15], [2.61, 7.56, 1.1], [10.23, 3.4, 9.48], [0.3, 8.77, 3.42], [3.69, 4.61, 3.33], [9.41, 4.08, 6.48], [9.28, 6.51, 0.99], [4.6, 5.6, 6.18], [10.29, 0.12, 6.98], [8.19, 7.6, 8.07], [6.72, 0.62, 7.18], [4.18, 9.21, 3.49], [7.54, 9.77, 1.51], [4.97, 1.53, 4.56], [8.87, 1.47, 4.0], [6.12, 6.68, 2.55], [0.83, 8.1, 8.86], [1.11, 0.19, 1.16]], "O": [[0.13, 0.36, 3.26], [3.57, 3.14, 0.66], [6.97, 0.4, 0.07], [2.91, 5.41, 5.08], [9.41, 10.22, 0.85], [1.27, 6.71, 7.37], [4.43, 7.79, 2.05], [0.23, 7.82, 1.63], [10.25, 2.21, 5.28], [6.96, 8.23, 6.41], [1.89, 6.65, 9.93], [7.94, 9.94, 8.4], [3.81, 8.61, 5.46], [4.79, 1.65, 6.57], [6.9, 2.15, 4.38], [5.9, 10.25, 5.41], [3.19, 4.79, 7.51], [0.54, 3.85, 7.49], [8.67, 4.15, 8.35], [9.55, 1.61, 8.13], [2.19, 1.37, 2.3], [8.46, 0.11, 5.85], [5.18, 9.89, 7.94], [0.34, 5.06, 5.31], [4.75, 7.15, 7.46], [2.4, 5.92, 2.31], [7.65, 5.45, 2.03], [6.28, 8.5, 3.59], [8.54, 2.22, 10.38], [4.99, 0.3, 2.69], [0.85, 9.24, 5.41], [9.91, 8.57, 7.25], [8.02, 4.41, 4.73], [5.24, 6.16, 4.29], [4.32, 5.46, 9.84], [3.1, 1.54, 8.68], [9.11, 8.17, 4.43], [2.28, 9.14, 2.55], [6.8, 6.96, 9.25], [5.79, 2.35, 1.08], [1.66, 0.76, 6.59], [6.52, 3.89, 9.96], [9.03, 2.8, 2.66], [1.09, 7.13, 4.17], [7.99, 10.35, 3.31], [2.51, 2.94, 5.73], [9.99, 5.53, 2.76], [7.58, 7.83, 1.32], [4.03, 2.62, 3.18], [5.17, 3.76, 4.98], [9.83, 4.87, 0.12], [4.2, 8.22, 10.08], [6.31, 4.66, 6.89], [6.49, 1.92, 8.74], [1.82, 9.18, 10.43], [3.31, 0.6, 0.37], [2.42, 9.2, 7.8], [0.02, 10.11, 8.96], [9.56, 7.44, 9.61], [0.76, 1.72, 10.48], [8.96, 6.18, 6.78], [7.55, 2.68, 6.61], [5.04, 5.08, 1.88], [1.71, 3.88, 9.65], [3.14, 0.34, 4.64], [1.68, 3.77, 3.41]], "Si": [[6.75, 3.58, 5.42], [6.87, 2.14, 10.4]], "Ti": [[7.56, 9.11, 4.82], [8.99, 0.43, 9.6]]}}, "density": {"method": "The volume that VASP's r²SCAN+rVV10 gave after the learned potential's quench.", "known_error": "It was 4% from the measured density (root mean square) in 45 oxide glasses and dense films.", "g_per_cm3": 7.24}, "thermal_conductivity": {"method": "Calculated by the harmonic theory of Allen and Feldman, in r²SCAN+rVV10 without spin, by our plane-wave PAW DFT code. That relaxed the cell's atoms again at its volume, to 0.003 eV/Å, and found its force constants by perturbation theory, at 500 eV and Γ. They were interpolated to 4×4×4 wavevectors, with the long-ranged forces of the Born charges. A mode's diffusivity sums its couplings to the others by the heat flux, and we gave that sum's delta function a Gaussian's standard deviation of 1.3 meV, which is four spacings of the lower half of the modes. The modes have Bose–Einstein statistics, and the structure is frozen at every temperature. Anharmonicity, the long free paths of sound waves, any electrons' heat and a film's interfaces are left out.", "known_error": "It usually reads low, and it failed its check on films. For about 55 bulk oxide glasses at room temperature, it gave a median 0.8 of the measured value, and 0.65 to 1.1 for eight in ten. About a quarter of those were measured as diffusivities, which we multiplied by our own heat capacities. For 19 oxide and nitride films the median was 0.8 too, but that range was 0.5 to 1.6, and it predicted the changes between one laboratory's films no better than assuming none. In–Zn and In–Ga–Zn oxides read 0.45 to 0.75, and no oxide of Hf or Zr could be checked. Other temperatures are nearly unchecked, and the cold values can be much lower still, as Si₃N₄'s was at 100 K.", "at_300_k_w_per_m_k": 0.871, "along_x_y_and_z_at_300_k_w_per_m_k": [0.81, 0.853, 0.949], "by_temperature_w_per_m_k": {"100 K": 0.38, "150 K": 0.554, "200 K": 0.691, "250 K": 0.794, "300 K": 0.871, "400 K": 0.969, "500 K": 1.02, "600 K": 1.06}}, "dielectric_response": {"method": "Perturbation theory in r²SCAN+rVV10 by our DFT code, on a shifted 2×2×2 mesh, with the ions' part from the harmonic modes at Γ. One soft mode can dominate that part in a cell.", "known_error": "These weren't themselves checked against measurements. In 356 oxide cells both constants were a median 2% above those of a method in VASP, whose static constant erred by about 25% against measured oxides. That one was 1.6 to 1.8 times too high for five of nine films with much La or Zr, and only 0.4 to 0.6 of the four highest measured constants, those of Nb₂O₅, SrTa₂O₆, LaLuO₃ and a bismuth borate.", "electronic_dielectric_constant": 3.94, "static_dielectric_constant": 20.2, "mean_born_charges_e": {"Al": 3.05, "Hf": 4.83, "O": -2.26, "Si": 3.48, "Ti": 4.6}}, "run_times": ["r²SCAN+rVV10 relaxation, perturbation theory with a field and Allen–Feldman sums in our DFT code (102 atoms): 581 s on 16 vCPUs (AMD EPYC)."]}